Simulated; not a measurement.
{"formula": "Cu2ZnMnS4", "space_group": "I-42m", "property": "magnetic ground state among collinear orders", "method": {"name": "r²SCAN", "program": "dft", "known_error": "On metals of V to Ni other than oxides and halides in our tests, it told rightly whether a magnet has a net moment or is an antiferromagnet in 82 of 96, made strong magnets' net moments 14% too large on average, and gave moments to 13 of 22 that have no magnetic order. Its competing phases and elements may have used one too. Put on one zero, their energies agreed within 0.13 meV per atom in nine of ten, but about one magnetic run in fifty ended in another state."}, "notes": ["The moments are spins alone, and a site's is that within a sphere whose radius is about 0.4 of its atom's shortest bond.", "The polarisation is averaged over about 0.1 eV.", "Without a U, r²SCAN can turn an insulating sulfide or selenide with moments into a metal, as r²SCAN did GaV₄S₈ in our tests, though most such metals had no gap in HSE06 either.", "r²SCAN can give a metal moments that are too large, or that the real one lacks, and can choose the wrong order."], "caution": "Some of these results are doubtful; see the notes after them.", "structure": {"cell": {"a": 5.303, "c": 10.574}, "sites": [["Cu", "4d", 0, 0.5, 0.25], ["Zn", "2a", 0, 0, 0], ["Mn", "2b", 0, 0, 0.5], ["S", "8i", 0.2482, 0.2482, 0.3712]], "relaxed_in": "r²SCAN", "starting_structure": "a calculated one from the Alexandria database"}, "values": {"magnetic_order": "ferrimagnetic", "kind_of_order_is_decided_in_this_method": true, "net_moment_μB_per_formula_unit": 3.0, "magnetisation_T": 0.24, "site_moments_μB": {"Cu": -0.28, "Mn": 3.68, "S": -0.11}, "spin_polarisation_at_fermi_level_percent": 100, "whole_band_gap_of_the_insulating_spin_eV": 2.18, "list_of_orders": [{"order": "parallel spins on Mn with Cu opposed", "energy_meV_per_magnetic_atom": 0}, {"order": "spins opposed in 1/4 of the Mn–Mn pairs at 5.30 Å and 1/4 at 6.48 Å", "energy_meV_per_magnetic_atom": 64}, {"order": "spins opposed in all of the Mn–Mn pairs at 5.30 Å and half at 6.48 Å", "energy_meV_per_magnetic_atom": 105}, {"order": "spins opposed in half of the Mn–Mn pairs at 5.30 Å and half at 6.48 Å", "energy_meV_per_magnetic_atom": 113}]}, "ground_state": {"method": "r²SCAN", "program": "dft", "energy_above_hull_meV_per_atom": 33}, "notes_on_the_results": {"notes": ["By their coarse meshes of k-points, the list's energies can be several meV off.", "This is the lowest state found from seven collinear starts. The list's distances and energies, per Mn, are from rougher runs with fewer k-points, on the structure relaxed from parallel spins. With the two compared states relaxed and with the full k-points, the best other state of short period whose large spins aren't parallel lies 107 meV per Mn higher. An order that turns over less often, as with two layers up and two down, lies closer to parallel spins, at +64 meV per Mn in the rougher runs, but isn't counted as the best other state. The list leaves out further states, from +144 up.", "The Mn ions lie on a symmetry axis and, by a rough count from the net moment, may have their d level partly filled. Uniform strains that split it led to no clearly lower state, but no run started from a Jahn–Teller distortion that alternates from ion to ion. So r²SCAN could have missed a gap that needs such a distortion, or an order of the orbitals or charges.", "It is a half-metal, with its gap in the minority spin."]}}